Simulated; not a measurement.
{"formula": "K2PaF7", "space_group": "C2/c", "property": "large polarons", "method": {"name": "r²SCAN, by Fröhlich's model and Feynman's solution of it, from the band masses, the Born charges and the vibrations at Γ", "program": "dft", "known_error": "In our tests on six simple semiconductors and halides, the electrons' coupling lay within 20% of the value that follows from measurements in five (listed by Devreese, arXiv:cond-mat/0004497) and was half of it in CuCl (whose measured phonon we took from memory), and holes, edges of d or f bands and compounds of Pb, Bi or Po weren't tested."}, "notes": ["Spin–orbit coupling is left out. Where an edge is made of the levels of Pa, other than s levels, it can change that carrier's mass severalfold, and the other values change with the mass.", "Masses are in electron masses, at the polar phonons' energy from each band edge, and α is the Fröhlich coupling. The model leaves out short-range forces, which can trap a carrier whatever its α.", "Here k is in the reciprocal vectors of the cell that is given.", "The remaining notes are on the crystal's structure and ground state.", "Few compounds of Pa have been made, so a missing competing phase is likelier than usual.", "Where empty 5f levels set the gap, that in r²SCAN can be far narrower than a hybrid functional's, and we haven't tested it against measurement.", "With spin–orbit coupling a gap in r²SCAN is usually too narrow, so it needn't be nearer the real one than the gap without."], "caution": "Some of these results are doubtful; see the notes after them.", "values": {"electron_frohlich_coupling": null, "electron_polaron_binding_meV": null, "electron_polaron_mass_m_e": null, "hole_frohlich_coupling": null, "hole_polaron_binding_meV": null, "hole_polaron_mass_m_e": null, "mean_longitudinal_polar_phonon_meV": 40}, "structure": {"cell": {"a": 13.697, "b": 6.71, "c": 8.14, "beta": 125.32}, "sites": [["K", "8f", 0.1758, 0.008, 0.2479], ["Pa", "4e", 0, 0.5243, 0.25], ["F", "4e", 0, 0.8516, 0.25], ["F", "8f", 0.0766, 0.3647, 0.068], ["F", "8f", 0.1142, 0.2768, 0.4342], ["F", "8f", 0.1783, 0.3828, 0.8539]], "relaxed_in": "r²SCAN", "starting_structure": "a measured one from the Crystallography Open Database"}, "ground_state": {"method": "r²SCAN", "program": "dft", "energy_above_hull_meV_per_atom": 0, "magnetic_order": "none"}, "notes_on_the_results": {"notes": ["ε∞ is 2.37 and ε₀ is 11.3, and 1/ε∞ − 1/ε₀, as a mean over directions, is 0.329. The longitudinal polar modes that screen most lie between 18 and 63 meV. One mean stands for them only roughly.", "Electrons, at the zone-boundary point k = (0.5, 0.5, 0): their bands are flat in some direction, so they have no mass, and the model doesn't apply.", "Holes, at the zone-boundary point k = (1, 0, 0): the conductivity mass is 4.7, and α uses ⟨√m⟩² = 11. Summed over the polar modes, α is 19.99, and with a mean phonon of 40 meV the length √(ħ/2mω) is 3.0 Å. The polaron is bound by 1820 meV, and its mass is 73000. With the band's anisotropy, the coupling is taken to add to the polaron's mass as α = 30.17 would in a round band. By direction and band, the masses run from about 2.7 to 78 or more, so one mass stands for them only roughly. The polaron's binding and mass are unsure, since so strongly coupled a carrier may well trap itself and hop, which a large polaron's model doesn't describe. None of these numbers for the holes counts as a value, since in r²SCAN another valley at a point near k = (0.64, 0, −0.58), or a flat stretch of the band, lies within 0.05 eV of their edge, and the model leaves that out."]}, "run_times": {"this_property": ["r²SCAN DFPT Γ-point phonons, permittivity and Born charges with their ground state (20 atoms, 36 k-points): 10 min on 16 vCPUs (AMD EPYC).", "r²SCAN single point with band energies, 3 runs (20 atoms, 36 k-points): from 7 s (bands at 26 k-points) to 17 s (bands at 189 k-points) on 16 vCPUs (AMD EPYC), summing to 33 s.", "r²SCAN single point with band energies, 3 runs (20 atoms, 36 k-points): from 14 s (bands at 11 k-points) to 18 s (bands at 15 k-points) on 4 vCPUs (AMD EPYC), summing to 48 s.", "Together these used 3.0 vCPU-hours."]}}